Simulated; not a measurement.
{"formula": "Sc2NiGa8", "space_group": "P4/mmm", "property": "Bader charges", "method": {"name": "r²SCAN, with Bader's analysis of the density", "program": "our DFT code", "known_error": "In our tests on over 100 crystals, our DFT code's and VASP's mean charges of an element differed by 0.01 e in the median, and by about 0.3 e at most, in perchlorates, where our DFT code's match a calculation with all the electrons."}, "notes": ["Sites are numbered by element in the order of the structure's list, and are given only where an element's atoms differ by 0.05 e or more.", "A Bader charge is not an oxidation state: in a salt it's usually smaller, and in an alloy it also counts how the atoms share the space.", "Our own script averages the atoms' charges, and gives any maximum of the density on a bond between two like atoms of a non-metal or metalloid to those atoms.", "Electrons between the atoms, as in an electride, count as an atom's unless the density has a maximum there."], "values": {"mean_charges_e": {"Sc": 1.41, "Ni": -0.6, "Ga": -0.28}, "charges_of_unlike_sites_e": {"Ga1": -0.49, "Ga2": -0.46, "Ga3": -0.08}, "mean_basin_volumes_Å3": {"Sc": 11.1, "Ni": 13.7, "Ga": 17.9}}, "structure": {"cell": {"a": 4.108, "c": 10.596}, "sites": [["Sc", "2g", 0, 0, 0.3109], ["Ni", "1a", 0, 0, 0], ["Ga", "2e", 0, 0.5, 0.5], ["Ga", "2h", 0.5, 0.5, 0.3048], ["Ga", "4i", 0, 0.5, 0.1237]], "relaxed_in": "r²SCAN", "starting_structure": "a calculated one from the Materials Project"}, "ground_state": {"method": "r²SCAN", "program": "our DFT code", "energy_above_hull_meV_per_atom": 0, "magnetic_order": "none"}, "run_times": {"this_property": ["Our DFT code, r²SCAN single point with Bader charges (11 atoms, 486 k-points): 27 s on 4 vCPUs (AMD EPYC)."]}}